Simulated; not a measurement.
{"material": "GdSi on InGaP₂(001)", "family": "semiconductors under one contact", "design": {"semiconductor": "InGaP2", "face": "(001)", "contact": "GdSi"}, "name": "GdSi on InGaP₂(001)", "semiconductor": "InGaP2", "semiconductor_face": "(001)", "contact": "GdSi", "contact_structure": "FeB type", "contact_space_group": "Pnma", "spin": "none, so any magnetic order is left out", "terminating_element": null, "segregated_element": null, "method": "Periodic cells of alternating semiconductor and contact, each with two interfaces and its own orientation of the contact, which takes the strain. The learned potential PET-MAD chose each cell's endings and arrangement. Our DFT code then relaxed all but the semiconductor's middle in r²SCAN (with that build's own PAW datasets, at 510 eV). That build's own runs of the bulk crystals set its energies and levels against tables of the crystals' lattices, energies of formation and HSE06 band edges. A barrier joins r²SCAN's Fermi level to the bulk's HSE06 band edges through the electrostatic potential in that middle, with spin–orbit coupling in the valence edge. It and the interface energy are means of the cell's two interfaces. The interface energy is against the bulk semiconductor and the strained contact, whose strain energy is the learned potential's, at the chemical potentials given, which are in the middle of any range that is left free, and against the pure element for any added atoms. That with no reservoir has each cell at the potentials that favour it least, of those that the two crystals allow with the difference between the two mixed elements held as given. A relaxation has settled once its forces are under 0.12 eV/Å and the next step promises under 0.03 eV, or once they are under 0.35 eV/Å and two steps have gained under 0.03 eV.", "check_against_measurements": {"summary": "The calculated electron barriers were compared with 84 published values, for cleanly laid metals and a few silicides on 16 semiconductors, and their difference between two semiconductors under one contact was 0.42 eV off (root mean square), or 0.38 eV without two partly finished cases. Diamond, SiC, GaN and ZnO were then set aside, as their barriers had been 0.6 to 1.2 eV off in separate checks of changing the contact, and on the other eleven it was 0.30 eV off, against 0.58 eV for predicting none, with barriers that were 0.16 eV too low on average, and nearly 0.4 eV on ZnS, ZnTe and CdTe. The difference between two contacts on one III–V crystal was worse than predicting none, and so was that between two nitrides or other such compounds on Si or Ge. On Ge, counting a later comparison, six of the seven contacts that were calculated under 0.35 eV measure 0.49 to 0.60. The ordered alloys, InAs, GaSb, AlSb, AlP, BP, BAs, BeTe, CdSe, the polar faces of CdS, compound contacts on any of these but Si and Ge, hole barriers, interface energies and the effect of changing the face are unchecked.", "properties": {"electron barrier": {"bar": "missed, with an error in a change of 0.42 eV, against a bar of 0.40 and 1.50 for predicting no change, once two partly finished cases are counted", "least_change_taken_as_resolved": "0.45 eV"}}, "failed": {"a barrier's change between two contacts on one III–V crystal": "an error in a change of 0.22 eV, against a bar of 0.40 and 0.17 for predicting no change", "a barrier's change between two nitrides or other such compounds on Si or Ge": "an error in a change of 0.36 eV, against a bar of 0.40 and 0.26 for predicting no change"}}, "notes": ["the 4f electrons of Gd are held in the core, as for a trivalent atom", "every interface is clean and at 0 K; the search lets the outer 3 to 4 Å of each crystal mix, which for a reactive metal can take up most or all of the contact, as that may be only 11 Å thick", "the search is short and can miss the lowest arrangement, and the barriers have no image lowering or band bending", "the k-mesh is shifted to leave out the zone's centre, so states at a band's very edge aren't sampled; a negative barrier means that the Fermi level lies in the band, and its size is rough", "VASP supplied the band edges' small steps from the k-mesh to the true extrema, and the spin–orbit shift", "the learned potential was given Y in place of Gd", "the two mixed elements' chemical potentials differ as the energies of formation of InP and GaP do, or as nearly as the contact allows", "InGaP₂ is an ordered crystal, which stands for the alloy with equal parts"], "caution": "Some of these results are doubtful; see the notes after them.", "electron_barrier_eV": 0.53, "hole_barrier_eV": 1.21, "hse06_band_gap_eV": 1.73, "interface_energy_J_per_m2": -0.87, "interface_energy_with_no_reservoir_J_per_m2": 0.05, "values_are": "means over the cells", "cells_without_a_result": 0, "barrier_standard_error_eV": 0.36, "barrier_standard_error_is": "from the difference between a cell's two interfaces", "chemical_potentials_against_the_elements_eV": {"In": -0.35, "Ga": -0.64, "P": -0.35, "Gd": -0.9, "Si": -0.9}, "cells": [{"contact_face": "(001)", "contact_strains_percent": [3.7, -0.0], "area_angstrom2": 64.1, "formula": "Ga16Gd23In17P36Si16", "electron_barrier_eV": 0.53, "hole_barrier_eV": 1.21, "interface_energy_J_per_m2": -0.87, "rough_electron_barriers_at_the_semiconductors_upper_and_lower_faces_from_the_field_in_its_middle_eV": [0.16, 0.89], "k_mesh": [4, 4, 1], "largest_force_eV_per_angstrom": 0.069, "relaxation_settled": true, "thickest_mixed_layer_angstrom": 2.6, "contact_atoms": 39, "contact_atoms_over_3.6_angstrom_from_the_semiconductors": 22, "structure_from_the_learned_potential": {"lattice_angstrom": [[8.004, 0.0, 0.0], [0.0, 8.004, 0.0], [-0.117, 3.184, 38.83]], "species": ["Si", "Si", "Gd", "Gd", "Si", "Si", "Gd", "Gd", "P", "P", "Gd", "Gd", "P", "P", "In", "Gd", "In", "In", "In", "In", "P", "P", "P", "P", "Ga", "Ga", "Ga", "Ga", "P", "P", "P", "P", "In", "In", "In", "In", "P", "P", "P", "P", "Ga", "Ga", "Ga", "Ga", "P", "P", "P", "P", "In", "In", "In", "In", "P", "P", "P", "P", "Ga", "Ga", "Ga", "Ga", "P", "P", "P", "P", "In", "In", "In", "In", "P", "P", "P", "P", "Ga", "Ga", "Ga", "Ga", "Gd", "Gd", "P", "P", "Gd", "Gd", "P", "P", "Gd", "Gd", "Si", "Si", "Gd", "Gd", "Si", "Si", "Si", "Si", "Gd", "Gd", "Gd", "Gd", "Si", "Si", "Si", "Si", "Gd", "Gd", "Gd", "Gd", "Si", "Si"], "cartesian_positions_angstrom": [[6.116, 2.943, -15.987], [2.125, 2.946, -15.979], [0.113, 5.124, -16.009], [4.125, 5.155, -15.93], [0.11, 2.359, -14.633], [4.119, 2.356, -14.585], [2.107, -0.011, -14.42], [6.121, 0.005, -14.374], [0.099, 6.131, -13.512], [4.107, 6.192, -13.346], [2.101, 4.142, -13.027], [6.107, 4.08, -12.993], [2.25, 1.486, -12.096], [6.176, 1.325, -11.965], [0.269, 7.77, -11.406], [4.085, 7.774, -11.028], [6.214, 5.623, -9.977], [1.819, 5.647, -9.89], [1.93, 2.715, -9.837], [6.072, 2.71, -9.807], [4.016, 6.087, -8.493], [3.993, 2.026, -8.448], [0.008, 2.014, -8.307], [7.984, 5.883, -8.167], [0.003, -0.03, -7.037], [0.005, 3.937, -6.893], [4.002, 8.023, -7.064], [4.011, 4.042, -7.084], [5.996, 0.009, -5.737], [5.964, 3.996, -5.699], [2.013, 8.01, -5.734], [2.053, 4.0, -5.7], [6.003, 6.003, -4.164], [6.003, 2.001, -4.164], [2.001, 6.003, -4.164], [2.001, 2.001, -4.164], [8.004, 6.003, -2.616], [0.0, 2.001, -2.616], [4.002, 6.003, -2.616], [4.002, 2.001, -2.616], [0.0, 0.0, -1.308], [0.0, 4.002, -1.308], [4.002, 8.004, -1.308], [4.002, 4.002, -1.308], [6.003, 0.0, -0.0], [6.003, 4.002, -0.0], [2.001, 8.004, -0.0], [2.001, 4.002, -0.0], [6.003, 6.003, 1.549], [6.003, 2.001, 1.549], [2.001, 6.003, 1.549], [2.001, 2.001, 1.549], [8.004, 6.003, 3.098], [0.0, 2.001, 3.098], [4.002, 6.003, 3.098], [4.002, 2.001, 3.098], [0.0, 0.0, 4.406], [0.0, 4.002, 4.406], [4.002, 8.004, 4.406], [4.002, 4.002, 4.406], [6.004, -0.034, 5.718], [6.003, 4.013, 5.738], [2.002, 7.971, 5.718], [2.001, 4.013, 5.738], [5.999, 1.977, 7.214], [1.997, 1.978, 7.215], [1.999, 6.003, 7.3], [6.001, 6.003, 7.3], [3.998, 2.02, 8.687], [8.0, 2.02, 8.687], [4.003, 6.05, 9.006], [8.004, 6.05, 9.006], [3.999, 0.315, 10.256], [8.002, 0.315, 10.257], [4.007, 3.528, 10.508], [8.006, 3.528, 10.508], [1.998, 5.902, 11.002], [6.0, 5.904, 11.002], [2.0, 0.529, 11.622], [6.002, 0.53, 11.622], [2.001, 3.097, 12.89], [6.002, 3.098, 12.89], [8.005, 5.425, 13.159], [4.003, 5.425, 13.161], [2.002, 7.253, 14.269], [6.004, 7.252, 14.27], [8.004, 1.522, 14.505], [4.002, 1.522, 14.506], [4.004, 4.36, 15.755], [8.006, 4.361, 15.753], [2.001, 2.127, 15.839], [6.002, 2.127, 15.84], [2.003, 6.122, 17.151], [6.004, 6.122, 17.15], [8.006, 0.35, 17.257], [4.004, 0.352, 17.261], [2.006, 3.242, 18.613], [6.004, 3.242, 18.614], [8.006, 5.487, 18.612], [4.003, 5.487, 18.619], [8.005, 1.495, 20.029], [4.003, 1.492, 20.051], [2.01, 7.227, 20.05], [6.0, 7.227, 20.049], [8.003, 4.369, 21.427], [4.001, 4.362, 21.444], [2.005, 2.119, 21.485], [5.996, 2.119, 21.49]]}, "structure_relaxed_in_r2scan": {"lattice_angstrom": [[8.004, 0.0, 0.0], [0.0, 8.004, 0.0], [-0.11, 3.147, 38.989]], "species": ["Si", "Si", "Gd", "Gd", "Si", "Si", "Gd", "Gd", "P", "P", "Gd", "Gd", "P", "P", "In", "Gd", "In", "In", "In", "In", "P", "P", "P", "P", "Ga", "Ga", "Ga", "Ga", "P", "P", "P", "P", "In", "In", "In", "In", "P", "P", "P", "P", "Ga", "Ga", "Ga", "Ga", "P", "P", "P", "P", "In", "In", "In", "In", "P", "P", "P", "P", "Ga", "Ga", "Ga", "Ga", "P", "P", "P", "P", "In", "In", "In", "In", "P", "P", "P", "P", "Ga", "Ga", "Ga", "Ga", "Gd", "Gd", "P", "P", "Gd", "Gd", "P", "P", "Gd", "Gd", "Si", "Si", "Gd", "Gd", "Si", "Si", "Si", "Si", "Gd", "Gd", "Gd", "Gd", "Si", "Si", "Si", "Si", "Gd", "Gd", "Gd", "Gd", "Si", "Si"], "cartesian_positions_angstrom": [[6.108, 2.969, -16.062], [2.114, 2.962, -16.048], [0.101, 5.159, -16.082], [4.112, 5.191, -16.01], [0.106, 2.434, -14.666], [4.131, 2.432, -14.662], [2.12, 0.068, -14.445], [6.096, 0.077, -14.415], [0.107, 6.156, -13.582], [4.101, 6.202, -13.411], [2.112, 4.14, -12.993], [6.109, 4.122, -12.954], [2.165, 1.417, -12.03], [6.129, 1.329, -11.963], [0.175, 7.707, -11.419], [4.084, 7.716, -11.02], [6.202, 5.571, -9.974], [1.838, 5.615, -9.926], [1.949, 2.698, -9.834], [6.085, 2.671, -9.805], [4.027, 6.048, -8.453], [4.007, 2.028, -8.428], [0.022, 2.007, -8.305], [8.0, 5.891, -8.189], [0.008, -0.039, -7.043], [0.013, 3.942, -6.9], [4.008, 8.007, -7.069], [4.014, 4.038, -7.074], [6.003, 0.007, -5.728], [5.975, 3.996, -5.687], [2.013, 8.008, -5.728], [2.05, 3.997, -5.685], [6.003, 6.003, -4.164], [6.003, 2.001, -4.164], [2.001, 6.003, -4.164], [2.001, 2.001, -4.164], [8.004, 6.003, -2.616], [0.0, 2.001, -2.616], [4.002, 6.003, -2.616], [4.002, 2.001, -2.616], [0.0, 0.0, -1.308], [0.0, 4.002, -1.308], [4.002, 8.004, -1.308], [4.002, 4.002, -1.308], [6.003, 0.0, 0.0], [6.003, 4.002, 0.0], [2.001, 8.004, 0.0], [2.001, 4.002, 0.0], [6.003, 6.003, 1.549], [6.003, 2.001, 1.549], [2.001, 6.003, 1.549], [2.001, 2.001, 1.549], [8.004, 6.003, 3.098], [0.0, 2.001, 3.098], [4.002, 6.003, 3.098], [4.002, 2.001, 3.098], [0.0, 0.0, 4.406], [0.0, 4.002, 4.406], [4.002, 8.004, 4.406], [4.002, 4.002, 4.406], [6.003, -0.042, 5.703], [6.003, 4.023, 5.723], [2.001, 7.963, 5.703], [2.001, 4.023, 5.724], [6.002, 1.977, 7.187], [2.0, 1.978, 7.187], [2.0, 6.002, 7.319], [6.003, 6.002, 7.319], [4.002, 2.014, 8.651], [8.003, 2.013, 8.652], [4.001, 6.013, 8.986], [8.004, 6.012, 8.985], [4.001, 0.313, 10.23], [8.004, 0.312, 10.229], [4.004, 3.544, 10.425], [8.002, 3.54, 10.428], [2.0, 5.912, 11.041], [6.004, 5.913, 11.041], [2.001, 0.553, 11.588], [6.003, 0.554, 11.588], [2.003, 3.087, 12.904], [6.001, 3.088, 12.906], [8.004, 5.448, 13.17], [4.002, 5.446, 13.172], [2.0, 7.303, 14.275], [6.005, 7.304, 14.273], [8.004, 1.555, 14.501], [4.004, 1.55, 14.501], [4.001, 4.35, 15.786], [8.006, 4.349, 15.784], [2.002, 2.102, 15.883], [6.003, 2.104, 15.885], [2.002, 6.1, 17.185], [6.006, 6.1, 17.189], [8.008, 0.362, 17.299], [4.0, 0.356, 17.306], [2.005, 3.287, 18.676], [5.998, 3.288, 18.677], [8.001, 5.515, 18.701], [4.003, 5.516, 18.699], [8.007, 1.531, 20.074], [4.001, 1.519, 20.088], [1.999, 7.273, 20.105], [6.006, 7.277, 20.098], [8.004, 4.365, 21.521], [3.997, 4.363, 21.525], [2.006, 2.107, 21.586], [5.997, 2.109, 21.578]]}}], "notes_on_the_results": {"notes": ["in cell 1 the two interfaces together are rich in the semiconductor's anions, as the search could choose among a face's endings and add atoms; a real contact with fewer to draw on could have another barrier", "in its cell the two crystals have mixed, so the interface isn't abrupt: the barrier there is that of the mixed layer found, and not of the contact's own crystal and face, and the interface energy includes the heat of that reaction, as far as this thin cell and short search let it go", "the search could add or remove atoms at the chemical potentials given, as if from a reservoir, and the interface energy includes what that gained; had the two crystals been their only source, with pure elements left over or the alloy's proportions shifted, the same cells would give 0.05 J/m², or less if those elements reacted in turn", "along (001) this ordered alloy is a stack of pure planes, and the search tried only three of each face's four endings, so which parent compound's layer meets the contact, and a surplus of up to a plane, may come from that limit or from only a slight preference"]}, "run_times": ["structure search with the learned potential PET-MAD, 3 runs (108 to 162 atoms): 604 to 703 s each on 16 vCPUs (AMD EPYC).", "r²SCAN relaxation of a contact's cell in our DFT code (108 atoms): 96 s on 16 vCPUs (Intel Xeon).", "r²SCAN single point of a contact's cell in our DFT code (108 atoms): 63 s on 16 vCPUs (AMD EPYC).", "r²SCAN single point of the bulk semiconductor in our DFT code (4 atoms): 9 s on 16 vCPUs (Intel Xeon).", "r²SCAN single points of the bulk references in our DFT code, 3 runs (2 to 8 atoms): 4 to 9 s each on 8 vCPUs (AMD EPYC, Intel Xeon).", "r²SCAN single points of the bulk references in our DFT code, 4 runs (1 to 4 atoms): 4 to 6 s each on 16 vCPUs (AMD EPYC)."]}